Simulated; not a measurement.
{"formula": "BiMgGaS4", "space_group": "Imma", "property": "refractive index and optical absorption", "method": {"name": "r²SCAN by independent particles, moved to HSE06's gap, without excitons, local fields, phonons or spin–orbit coupling", "program": "dft", "known_error": "In our tests on 54 crystals with direct gaps over 1.2 eV, it missed the refractive index measured below the gap by 3% on average, while Abbe numbers were about a quarter too high, and absorption near the edge was often only half the measured."}, "notes": ["If p, d or f levels of Bi form a band edge, spin–orbit coupling mixes them, which can brighten a weak or forbidden transition, though not one that parity forbids, and can shrink the spread between polarisations.", "The remaining notes are on the crystal's structure and ground state.", "Without spin–orbit coupling, the gap in r²SCAN of a compound of Pb, Bi or Po can be far wider than the real one, as it is in PbTe and Bi₂Te₃."], "caution": "Some of these results are doubtful; see the notes after them.", "values": {"refractive_index_at_long_wavelengths": 2.79, "electronic_permittivity": 7.81, "refractive_index_at_589_nm": 3.23, "refractive_index_at_589_nm_by_polarisation": {"along a": 3.13, "along b": 3.26, "along c": 3.3}, "birefringence_at_long_wavelengths": 0.109, "birefringence_at_589_nm": 0.169, "abbe_number": null, "onset_of_direct_absorption_at_1_per_μm_eV": 1.96, "onset_above_band_gap_eV": 1.39, "onset_of_direct_absorption_at_10_per_μm_eV": 2.5, "direct_absorption_at_589_nm_per_μm": 2.1, "efficiency_of_an_ideal_solar_cell_0.5_μm_thick_by_direct_absorption_percent": 4.0}, "structure": {"cell": {"a": 7.537, "b": 7.679, "c": 10.809}, "sites": [["Bi", "4c", 0.25, 0.25, 0.25], ["Mg", "4a", 0, 0, 0], ["Ga", "4e", 0, 0.25, 0.62], ["S", "8h", 0, 0.0153, 0.7571], ["S", "8i", 0.2393, 0.25, 0.993]], "relaxed_in": "r²SCAN", "starting_structure": "a calculated one from the Alexandria database"}, "ground_state": {"method": "r²SCAN", "program": "dft", "energy_above_hull_meV_per_atom": 87, "magnetic_order": "none"}, "notes_on_the_results": {"notes": ["Every transition is moved up by 0.44 eV, which makes the least direct gap 1.66 eV, as in HSE06. The band gap in HSE06 is 0.58 eV, and without phonons nothing is absorbed between the two.", "The transition across r²SCAN's least direct gap, at Γ, is weak: its Kane energy 2|p|²/m is 0.02 eV, as a mean over polarisations (0.07 along a, 0.00 along b and 0.00 along c). The first transition at that point whose mean Kane energy is 1 eV or more lies 0.70 eV higher.", "Direct absorption that is under 1 per μm, but can still matter in a thick piece, begins at the least direct gap of 1.66 eV.", "Some polarisation reaches 1 per μm at 1.91 eV, and at 2.19 eV all of them do, a spread of 0.28 eV. By axis, it is first reached at 2.19 eV along a, 2.09 eV along b and 1.91 eV along c.", "Up to 9 eV, the mean ε₂, smoothed by 0.1 eV, has a peak of 12 at 4.5 eV.", "Light of 589 nm lies above the direct gap, so the index there is the real part of a complex one, which we haven't tested and which can change fast with the wavelength. The mean index rises by 0.1474 from 656 to 486 nm, for an Abbe number of 15.1, which doesn't count, since the crystal absorbs at or near those wavelengths.", "Sunlight (AM1.5G) offers 63.5 mA/cm² above the band gap of 0.58 eV, of which a film 500 nm thick on a mirror, with no reflection at its front, absorbs 15.9 by direct transitions. With only the radiative loss of a perfect absorber with that gap, a film's efficiency would be 4.0%. With so indirect a gap a real film also absorbs with a phonon's help, as silicon does, and could be far more efficient.", "Spin–orbit coupling, which is left out, narrows the least direct gap by 0.07 eV, and may move the onsets by as much.", "The onsets share the error of HSE06's gap. In our tests on 27 semiconductors to which it gave under 1 eV, HSE06 missed the measured gap by 0.2 eV on average."]}, "run_times": {"this_property": ["HSE06 single point with band energies (14 atoms, 48 k-points, bands at 3 k-points): 26 s on 16 vCPUs (AMD EPYC).", "r²SCAN single point with independent-particle optics (14 atoms, 5×5×5 k-mesh, 121 bands, k·p interpolation between the k-points): 64 s on 4 vCPUs (AMD EPYC).", "r²SCAN single point with independent-particle optics (14 atoms, 5×5×5 k-mesh, 1 k-point for the optics, 21 empty bands): 25 s on 4 vCPUs (AMD EPYC).", "Together these used 13 vCPU-minutes."]}}